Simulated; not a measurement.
{"formula": "Ca3CrN4", "space_group": "Pnma", "property": "Seebeck coefficient against doping and temperature", "of": {"carriers": "holes"}, "method": {"name": "Boltzmann equation at a constant relaxation time, on HSE06's bands with spin–orbit coupling, as our own script fitted them to its levels and r²SCAN's", "program": "The DFT code and BoltzTraP2 26.3.1", "known_error": "In our only tests with gaps over 1 eV in r²SCAN, on three oxides and TiCoSb, whose gaps reach 2.2 eV, it fell short of all 14 measured coefficients, typically by a third. Our checks add no k-points between the lines that a note describes, so a value can occasionally be off by several times what they show, above all where many bands cross near an edge, as in a supercell."}, "notes": ["Each mass is that of one parabolic band with as many holes and the same conductivity or Seebeck coefficient.", "The values without an axis are for grains of all orientations side by side.", "While one sign of carrier conducts, the coefficient depends on how the relaxation time changes with energy, and not on its length. The second set of values has scattering in proportion to the density of states, which in doped crystals missed measurements by more, nearly always falling short, and sometimes had the wrong sign.", "The highest power factor is sought among the dopings of 10¹⁷ to 10²¹ per cm³ that give the coefficient the carriers' own sign, and leave the Fermi level within 0.5 eV of the gap.", "Doping only moves the Fermi level in the static crystal's bands, which is crude at 10²¹ per cm³. Phonon drag and polarons are left out, and whether the crystal can be so doped or so heated isn't calculated.", "The remaining notes are on the crystal's structure and ground state.", "The gap in r²SCAN is typically 20 to 30% too narrow, by our tests."], "values": {"net_doping_per_cm3": [1e+18, 1e+19, 1e+20, 1e+21], "seebeck_coefficient_microvolt_per_K": {"300 K": [580, 382, 194, 55], "600 K": [669, 471, 276, 105], "900 K": [723, 524, 328, 145]}, "seebeck_coefficient_with_scattering_by_density_of_states_microvolt_per_K": {"300 K": [533, 336, 149, 18], "600 K": [614, 416, 222, 47], "900 K": [663, 465, 268, 81]}, "seebeck_coefficient_by_axis_microvolt_per_K": {"a": {"300 K": [578, 380, 192, 54], "600 K": [666, 468, 273, 101], "900 K": [717, 519, 322, 138]}, "b": {"300 K": [577, 380, 192, 51], "600 K": [666, 468, 273, 102], "900 K": [720, 522, 326, 144]}, "c": {"300 K": [604, 406, 215, 74], "600 K": [700, 502, 306, 132], "900 K": [754, 556, 359, 173]}}, "conductivity_over_relaxation_time_1e18_per_ohm_m_s": {"300 K": [0.019, 0.18, 1.8, 15], "600 K": [0.016, 0.16, 1.6, 13], "900 K": [0.013, 0.13, 1.3, 10]}, "conductivity_over_relaxation_time_by_axis_1e18_per_ohm_m_s": {"a": {"300 K": [0.027, 0.27, 2.6, 21], "600 K": [0.023, 0.23, 2.3, 18], "900 K": [0.018, 0.18, 1.8, 14]}, "b": {"300 K": [0.024, 0.24, 2.3, 19], "600 K": [0.02, 0.2, 2.0, 16], "900 K": [0.016, 0.16, 1.6, 13]}, "c": {"300 K": [0.0041, 0.041, 0.43, 4.8], "600 K": [0.0044, 0.044, 0.44, 4.4], "900 K": [0.0041, 0.041, 0.4, 3.8]}}, "fermi_level_below_the_valence_band_top_eV": {"300 K": [-0.11, -0.05, 0.02, 0.16], "600 K": [-0.28, -0.16, -0.04, 0.14], "900 K": [-0.48, -0.3, -0.12, 0.1]}, "conductivity_mass_in_electron_masses": {"300 K": [1.5, 1.5, 1.6, 1.9], "600 K": [1.8, 1.8, 1.8, 2.2], "900 K": [2.2, 2.2, 2.3, 2.7]}, "seebeck_mass_in_electron_masses": {"300 K": [1.9, 1.9, 2.0, 1.9], "600 K": [2.0, 2.0, 2.0, 1.9], "900 K": [2.0, 2.0, 2.0, 1.9]}, "highest_power_factor_over_relaxation_time_1e10_W_per_m_K2_s": {"300 K": 7.3, "600 K": 16, "900 K": 23}, "doping_at_that_power_factor_per_cm3": {"300 K": 2e+20, "600 K": 4e+20, "900 K": 7e+20}, "seebeck_coefficient_at_that_power_factor_microvolt_per_K": {"300 K": 137, "600 K": 162, "900 K": 173}, "gap_of_these_bands_eV": 2.55}, "structure": {"cell": {"a": 7.024, "b": 8.342, "c": 7.388}, "sites": [["Ca", "4c", 0.1451, 0.25, 0.0559], ["Ca", "8d", 0.0583, 0.5442, 0.28], ["Cr", "4c", 0.2127, 0.25, 0.5089], ["N", "4c", 0.1925, 0.25, 0.7454], ["N", "4c", 0.4879, 0.25, 0.0826], ["N", "8d", 0.1686, 0.5773, 0.9488]], "relaxed_in": "r²SCAN", "starting_structure": "a calculated one from the Alexandria database"}, "ground_state": {"method": "r²SCAN", "program": "dft", "energy_above_hull_meV_per_atom": 61, "magnetic_order": "none"}, "notes_on_the_results": {"notes": ["The bands are r²SCAN's, corrected by a fit to HSE06's own levels at 35 k-points. Near the edges the fit misses a point that is left out of it by about 4 meV, on average.", "The bands have a gap of 2.55 eV, against a gap of 1.76 eV in r²SCAN with spin–orbit coupling.", "Within 0.3 eV of their top, the valence bands have maxima at Γ (one valley).", "The sums count the calculated bands' states within 1.2 eV of the band edges, with BoltzTraP2's limit on the Fermi function's argument (fd._FD_XMAX) set to 60. For the second set, our script finds the mean squared velocity at each energy in bins of 0.005 meV, on up to eight randomly shifted k-meshes.", "BoltzTraP2 interpolated the bands from 210 k-points that symmetry leaves distinct, and misses further points near the edges by about 2 meV. The crystal's lattice planes lie up to 8.3 Å apart, so each k-point near a band edge was put on a line of 12 across the zone, at right angles to those planes. As a check, the sums were repeated with lines of half as many, and with a Fourier series that is smoother from one line to the next, each time with other random shifts. That changes the given tables of Seebeck coefficients and conductivities by 4% or less, with a coefficient's size taken as at least 86 μV/K and at most 500.", "The remaining notes are on the crystal's structure and ground state.", "The crystal lies 61 meV per atom above another structure of this formula, one built by analogy with a form of Sr₃CrN₄, in space group Pbca."]}, "run_times": {"this_property": ["r²SCAN+SOC single point with band energies, 4 runs (32 atoms, 24 k-points): from 23 s (bands at 5 k-points) to 66 s (bands at 41 k-points) on 16 vCPUs (Intel Xeon), summing to 3.1 min.", "Gaussian-process model of a hybrid's correction to the bands, 3 runs: 1 to 2 s each on 4 vCPUs (AMD EPYC), summing to 4 s.", "HSE06+SOC single point with band energies, 5 runs (32 atoms, 8 k-points, bands at 6 k-points, light settings): 57 s to 2.9 min each on 32 vCPUs, summing to 11 min.", "r²SCAN+SOC single point with band energies, 4 runs (32 atoms, 24 k-points): from 62 s to 1.7 min (both of those: bands at 45 k-points) on 16 vCPUs (Intel Xeon), summing to 5.6 min.", "BoltzTraP2, band interpolation and Boltzmann transport, 3 runs (32 atoms, 20 bands): from 18 s to 23 s (both of those: 210 irreducible k-points) on 4 vCPUs (Intel Xeon), summing to 59 s.", "BoltzTraP2, band interpolation and search for valleys (32 atoms, 20 bands, 80 irreducible k-points): 3 s on 4 vCPUs (Intel Xeon).", "Together these used 8.1 vCPU-hours."]}}